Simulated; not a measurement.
{"formula": "Ba6Pt2IBr3", "space_group": "C2/m", "property": "Bader charges", "method": {"name": "r²SCAN+rVV10, with Bader's analysis of the density", "program": "our DFT code", "known_error": "In our tests on over 100 crystals, our DFT code's and VASP's mean charges of an element differed by 0.01 e in the median, and by about 0.3 e at most, in perchlorates, where our DFT code's match a calculation with all the electrons."}, "notes": ["Sites are numbered by element in the order of the structure's list, and are given only where an element's atoms differ by 0.05 e or more.", "A Bader charge is not an oxidation state: in a salt it's usually smaller, and in an alloy it also counts how the atoms share the space.", "Our own script averages the atoms' charges, and gives any maximum of the density on a bond between two like atoms of a non-metal or metalloid to those atoms.", "Electrons between the atoms, as in an electride, count as an atom's unless the density has a maximum there.", "The values leave out spin–orbit coupling."], "values": {"mean_charges_e": {"Ba": 1.23, "Pt": -1.92, "I": -0.88, "Br": -0.9}, "charges_of_unlike_sites_e": {"Ba1": 1.17, "Ba2": 1.27, "Ba3": 1.25}, "mean_basin_volumes_Å3": {"Ba": 30.6, "Pt": 43.5, "I": 48.6, "Br": 42.8}}, "structure": {"cell": {"a": 20.608, "b": 4.561, "c": 9.847, "beta": 104.59}, "sites": [["Ba", "4i", 0.1763, 0, 0.5644], ["Ba", "4i", 0.1795, 0, 0.1239], ["Ba", "4i", 0.4794, 0, 0.7282], ["Pt", "4i", 0.33, 0, 0.6652], ["I", "2a", 0, 0, 0], ["Br", "2c", 0, 0, 0.5], ["Br", "4i", 0.3497, 0, 0.1619]], "relaxed_in": "r²SCAN+rVV10", "starting_structure": "a calculated one from the Alexandria database"}, "ground_state": {"method": "r²SCAN+rVV10", "program": "our DFT code", "energy_above_hull_meV_per_atom": 23, "magnetic_order": "none"}, "run_times": {"this_property": ["Our DFT code, r²SCAN+rVV10 single point with Bader charges (12 atoms, 225 k-points): 41 s on 16 vCPUs (Intel Xeon)."]}}